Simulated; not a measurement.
{"material": "amorphous Si₃₅Al₃₄La₃₁ oxide", "family": "amorphous high-κ oxides", "design": {"base": "Al", "second": "La", "second_percent": 31, "third": "Si", "third_percent": 35, "fourth": null, "fourth_percent": 0, "nitrogen": 0}, "nominal_atomic_percent": {"Al": 12.71, "La": 11.59, "O": 62.62, "Si": 13.08}, "method": "One cell of this glass, which learned potentials quenched from the melt and DFT then relaxed. One cell's values scatter about the glass's. Springs kept the hot anions from pairing. So fast a quench leaves more disorder than a real glass has, and the composition may really crystallise or unmix. VASP then calculated the cells in r²SCAN+rVV10 at one k-point, without spin. A cell counts as relaxed if no force is over 0.15 eV/Å. A learned potential proposes how the ions follow a strain or a field, and directions in which it slides are pinned. That can leave one cell's modulus a fifth too high. The moduli are Voigt's averages, an upper bound. Neighbours are counted within 1.32 times the cation's usual distance to its three nearest anions, and their means are over the cations. The mean bond length averages each kind of bond's median. The formation energy is from the elements' crystals and molecules, whose runs had their own cutoff and k-meshes, with no correction. The electrons' responses are plain r²SCAN's. The spectrum is of independent electrons on a finer mesh, with the empty bands raised by HSE06's shift. Tauc's line is fitted where α is 30,000 to 200,000 per cm, and no gap is given where it ends well below the cells' lowest transitions. The index is at 633 nm, from ε∞ in a finite field, with that spectrum's dispersion.", "check_against_measurements": {"summary": "Against measurements on dense films and bulk glasses of oxides and oxynitrides, this method's mean error, and its root-mean-square error in a change, were: density 1% low and 5% (45 cases); Young's modulus 18% low and 21% (29 cases); index 1% high and 3% (34 cases); dielectric constant κ 3% low and 37% (76 cases); Tauc gap 13% low and 23% (31 cases, and 1 with no value). Over amorphous materials of all sorts, they were 1% high and 2% for 50 bond lengths, and 1% high and 13% for 53 coordination numbers. No formation energy or thermal conductivity was compared.", "properties": {"density": {"bar": "met", "least_change_taken_as_resolved": "12%"}, "Young's modulus": {"bar": "missed, with an error in a change of 21% (23% among films), against a bar of 11% and 64% for predicting no change", "least_change_taken_as_resolved": "26%"}, "refractive index": {"bar": "missed, with an error in a change of 4.1% among films, against a bar of 3.5% and 19% for predicting no change", "least_change_taken_as_resolved": "7%"}, "dielectric constant κ": {"bar": "missed, with an error in a change of 37% (45% among films), against a bar of 15% and 90% for predicting no change", "least_change_taken_as_resolved": "57%"}, "Tauc gap": {"bar": "missed, with an error in a change of 23%, against a bar of 9% and 39% for predicting no change", "least_change_taken_as_resolved": "26%"}, "mean bond length": {"bar": "missed, with an error in a change of 2.7% among films, against a bar of 2% and 22% for predicting no change", "least_change_taken_as_resolved": "4%"}, "mean coordination number": {"bar": "missed, with an error in a change of 13% (15% among films), against a bar of 10% and 69% for predicting no change", "least_change_taken_as_resolved": "17%"}}}, "atoms_in_the_cell": {"Al": 12, "La": 12, "O": 62, "Si": 13}, "density_g_per_cm3": 3.957, "youngs_modulus_gpa": 83.924, "mean_coordination": 5.135, "mean_bond_length_angstrom": 2.078, "formation_energy_ev_per_atom": -3.333, "bulk_modulus_gpa": 62.427, "shear_modulus_gpa": 32.887, "failures": [], "structure_from_the_learned_potential": {"cubic_cell_side_angstrom": 11.209, "positions_angstrom": {"Al": [[7.631, 2.55, 3.34], [9.674, 9.224, 9.559], [6.111, 0.664, 7.261], [1.379, 3.062, 1.35], [2.986, 5.991, 8.597], [11.193, 7.06, 5.046], [7.58, 5.773, 9.004], [7.038, 10.201, 9.824], [9.53, 11.013, 0.838], [10.476, 7.935, 1.196], [2.136, 3.019, 9.498], [2.957, 1.001, 0.817]], "La": [[6.709, 1.821, 11.145], [7.001, 8.462, 6.145], [2.189, 6.808, 2.3], [1.779, 4.508, 5.536], [10.726, 1.863, 7.883], [7.938, 5.742, 3.623], [3.8, 10.653, 9.346], [10.899, 5.503, 10.078], [5.31, 4.58, 6.044], [4.625, 3.318, 2.814], [2.948, 9.616, 5.694], [0.256, 1.052, 4.389]], "O": [[7.51, 8.118, 3.661], [6.489, 1.949, 2.183], [0.125, 2.707, 2.646], [4.374, 0.398, 6.961], [2.665, 2.026, 2.214], [8.107, 5.573, 10.655], [3.021, 4.613, 9.835], [9.824, 0.486, 6.288], [4.261, 6.185, 0.498], [10.342, 10.425, 10.604], [8.934, 3.685, 6.903], [3.574, 2.702, 5.882], [3.162, 7.701, 4.341], [4.409, 0.733, 11.116], [9.302, 9.297, 1.92], [5.049, 8.907, 7.492], [2.144, 9.295, 8.088], [7.945, 6.005, 6.034], [6.671, 3.703, 4.278], [3.657, 4.77, 4.18], [2.458, 4.524, 1.193], [9.974, 7.801, 4.087], [6.613, 7.091, 8.464], [1.929, 2.163, 11.022], [10.77, 8.49, 8.461], [0.655, 3.661, 8.888], [5.164, 9.232, 4.745], [0.913, 6.081, 3.953], [8.517, 1.414, 4.294], [9.201, 5.846, 8.304], [4.072, 7.139, 9.233], [1.691, 10.464, 3.678], [6.153, 5.393, 2.147], [0.438, 6.741, 0.546], [10.573, 5.69, 6.022], [0.373, 2.729, 5.988], [1.927, 0.543, 6.21], [6.591, 2.318, 6.99], [0.911, 8.021, 6.208], [4.812, 7.68, 2.451], [6.8, 4.346, 8.405], [7.182, 11.012, 6.163], [5.601, 9.119, 9.998], [9.255, 1.622, 1.026], [8.174, 9.5, 8.731], [5.661, 6.705, 4.912], [3.378, 5.242, 7.123], [0.691, 8.709, 1.993], [2.239, 10.631, 1.006], [8.931, 10.096, 4.506], [8.468, 2.266, 9.007], [7.74, 10.913, 0.059], [4.815, 3.562, 0.321], [6.148, 0.306, 8.981], [6.73, 7.444, 0.606], [9.311, 7.903, 10.808], [11.015, 0.003, 2.036], [8.85, 3.636, 2.552], [9.143, 6.651, 1.673], [1.385, 6.695, 8.527], [10.92, 3.729, 0.548], [2.777, 1.835, 8.372]], "Si": [[8.233, 6.898, 0.359], [10.015, 2.916, 1.655], [5.328, 8.013, 8.821], [5.55, 6.667, 1.418], [9.207, 5.324, 6.762], [1.127, 10.269, 2.147], [4.764, 7.799, 4.107], [3.117, 1.475, 6.781], [7.702, 3.09, 7.88], [8.912, 8.862, 3.452], [3.717, 4.68, 0.133], [0.995, 8.171, 7.862], [8.539, 0.215, 5.361]]}}, "structure_relaxed_by_dft": {"cubic_cell_side_angstrom": 11.2, "positions_angstrom": {"Al": [[7.595, 2.534, 3.382], [9.631, 9.014, 9.594], [6.184, 0.666, 7.276], [1.307, 3.065, 1.214], [3.091, 6.02, 8.564], [11.088, 7.14, 5.094], [7.568, 5.713, 9.154], [7.084, 10.207, 9.813], [9.477, 10.924, 0.94], [10.511, 8.259, 0.937], [2.234, 3.05, 9.406], [2.934, 1.021, 0.763]], "La": [[6.64, 1.79, 0.041], [6.968, 8.476, 6.083], [2.087, 6.713, 2.304], [1.843, 4.739, 5.501], [10.842, 2.001, 7.687], [7.957, 5.706, 3.639], [3.837, 10.627, 9.293], [10.962, 5.553, 10.061], [5.561, 4.582, 6.267], [4.547, 3.289, 2.976], [2.908, 9.662, 5.64], [0.364, 1.177, 4.277]], "O": [[7.375, 8.022, 3.597], [6.429, 1.895, 2.263], [0.078, 2.758, 2.532], [4.472, 0.446, 6.862], [2.589, 2.067, 2.136], [8.004, 5.379, 10.802], [3.202, 4.588, 9.724], [9.999, 0.412, 6.14], [4.254, 6.122, 0.512], [10.386, 9.832, 10.982], [8.972, 3.721, 6.913], [3.75, 2.82, 5.748], [3.071, 7.626, 4.443], [4.407, 0.71, 11.092], [9.206, 9.284, 1.944], [5.132, 8.946, 7.555], [2.14, 9.348, 8.054], [7.901, 5.999, 6.098], [6.664, 3.681, 4.359], [3.183, 4.871, 3.667], [2.24, 4.571, 0.913], [9.765, 7.825, 4.27], [6.571, 6.984, 8.541], [1.926, 2.141, 10.893], [10.813, 8.401, 8.532], [0.773, 3.727, 8.788], [5.104, 9.136, 4.77], [0.729, 6.153, 3.961], [8.547, 1.455, 4.332], [9.159, 5.836, 8.401], [4.033, 7.251, 9.284], [1.767, 10.518, 3.652], [6.084, 5.314, 2.252], [0.425, 6.961, 0.367], [10.563, 5.791, 6.145], [0.444, 2.901, 5.821], [2.034, 0.706, 6.096], [6.674, 2.316, 7.006], [0.877, 8.107, 6.195], [4.702, 7.584, 2.508], [6.881, 4.248, 8.506], [7.307, 11.016, 6.258], [5.674, 9.127, 10.042], [9.227, 1.554, 1.007], [8.227, 9.507, 8.728], [5.581, 6.59, 4.956], [3.571, 5.346, 7.07], [0.66, 8.721, 2.082], [2.19, 10.652, 0.968], [8.675, 10.074, 4.431], [8.643, 2.151, 8.937], [7.81, 10.888, 0.046], [4.704, 3.483, 0.455], [6.181, 0.321, 8.994], [6.693, 7.346, 0.694], [9.138, 7.683, 10.706], [10.987, 11.199, 2.081], [8.757, 3.599, 2.486], [9.142, 6.624, 1.749], [1.48, 6.68, 8.41], [10.798, 3.688, 0.413], [2.927, 1.934, 8.255]], "Si": [[8.195, 6.747, 0.465], [9.932, 2.907, 1.575], [5.368, 8.015, 8.879], [5.498, 6.587, 1.495], [9.195, 5.376, 6.841], [1.135, 10.267, 2.155], [4.668, 7.683, 4.162], [3.27, 1.581, 6.666], [7.81, 3.03, 7.917], [8.772, 8.801, 3.433], [3.681, 4.646, 0.122], [1.029, 8.173, 7.845], [8.607, 0.205, 5.342]]}}, "run_times": ["melt and quench on the learned potential PET-MAD-S 1.6 (99 atoms): 8,271 s on 4 vCPUs (AMD EPYC).", "r²SCAN+rVV10 relaxation in VASP, 6 runs (99 atoms): 288 to 1,444 s each on 16 vCPUs (AMD EPYC, Intel Xeon).", "r²SCAN response to a field in VASP, 4 runs (99 atoms): 1,166 to 2,771 s each on 16 vCPUs (AMD EPYC, Intel Xeon).", "r²SCAN+rVV10 force constants in VASP, 4 runs (99 atoms): 640 to 1,504 s each on 16 vCPUs (AMD EPYC, Intel Xeon).", "r²SCAN+rVV10 elastic constants in VASP, 6 runs (99 atoms): 981 to 2,407 s each on 16 vCPUs (AMD EPYC, Intel Xeon).", "HSE06 levels in VASP, 4 runs (99 atoms): 160 to 325 s each on 16 vCPUs (AMD EPYC, Intel Xeon).", "r²SCAN optical spectrum in VASP, 4 runs (99 atoms): 709 to 937 s each on 16 vCPUs (AMD EPYC).", "melt and quench on the learned potential PET-MAD-S 1.6 (with VASP's single points, to correct its pressure), 5 runs (99 atoms): 7,376 to 8,951 s each on 4 vCPUs (AMD EPYC).", "r²SCAN response to a field in VASP (again, by damped steps, as the Born charges had missed their sum rule) (99 atoms): 2,907 s on 16 vCPUs (AMD EPYC)."]}